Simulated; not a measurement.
{"formula": "Zr5AlPb2", "space_group": "I4/mcm", "property": "surface energy and work function", "of": {"face": "(1 0 1)", "termination": "Zr, with Pb at 0.44 Å beneath it as cut"}, "method": {"name": "r²SCAN on a slab", "program": "dft", "known_error": "In our r²SCAN tests on four faces of Fe and Ni, work functions were 0.25 to 1.0 eV too low, and Fe's mean surface energy matched measurement; other magnets' are untested."}, "notes": ["The slab was started in the crystal's magnetic order, and no other was tried at the face.", "The surface stress is rough: in our test on one face of a metal, it went from 0.8 to 1.9 N/m with the mesh and the thickness.", "The cut breaks 21.0 Zr–Zr (2.79 to 3.65 Å), 16.8 Zr–Pb (2.98 to 3.28 Å), 5.6 Zr–Al (2.91 Å) and 1.4 Al–Al (2.79 Å) bonds per nm², for the two new faces together.", "The slab is bare and stoichiometric. A learned potential (PET-OMat) chose its cut and starting positions, from which r²SCAN relaxed it. A reconstruction may have been missed, and no other thickness was tried.", "The values leave out spin–orbit coupling."], "caution": "The crystal's structure or ground state is in some doubt; see the notes after the results.", "structure": {"cell": {"a": 11.329, "c": 5.573}, "sites": [["Zr", "4b", 0, 0.5, 0.25], ["Zr", "16k", 0.0756, 0.2122, 0], ["Al", "4a", 0, 0, 0.25], ["Pb", "8h", 0.1645, 0.6645, 0]], "relaxed_in": "r²SCAN", "starting_structure": "a calculated one from the Materials Cloud three-dimensional crystals database, as copied in the data set Massive Atomic Diversity", "slab": {"atoms": 48, "thickness_A": 15.0, "surface_cell": {"a": 8.48, "b": 8.48, "gamma": 83.8}}}, "values": {"surface_energy_J_per_m2": 1.57, "work_function_eV": 3.69, "tensile_surface_stress_averaged_over_directions_N_per_m": 1.1, "outer_atoms_move_out_from_slab_middle_A": {"Zr": -0.34}}, "ground_state": {"method": "r²SCAN", "program": "dft", "energy_above_hull_meV_per_atom": 0, "magnetic_order": "ferromagnetic", "kind_of_order_is_decided_in_this_method": false}, "notes_on_the_results": {"notes": ["The remaining notes are on the crystal's structure and ground state.", "The magnetic order is undecided, since the lowest states are too close to rank with confidence. DFT often gives a metal weak moments that the real one lacks, so this one's may not be real."]}, "run_times": {"this_property": ["The learned potential PET-OMat, first guess at the structure, which DFT may not use (16 atoms): 7 s on 4 vCPUs (AMD EPYC).", "The learned potential PET-OMat, screening and relaxations of candidate slabs, 3 runs (at most 96 atoms): from 78 s (1 face) to 3.9 min (12 faces) on 16 vCPUs (AMD EPYC), summing to 7.2 min.", "r²SCAN relaxation in a fixed cell, 3 runs (spin-polarised, cell with vacuum): from 2.3 min (32 atoms, 28 k-points, 5 steps) to 21 min (48 atoms, 25 k-points, 8 steps) on 16 vCPUs, summing to 26 min.", "r²SCAN single point, 6 runs (spin-polarised): from 2.4 min (32 atoms, 50 k-points, cell with vacuum) to 10 min (32 atoms, 100 k-points, cell with vacuum) on 16 vCPUs, summing to 31 min.", "Together these used 17 vCPU-hours.", "These runs were for 3 cuts of its faces together."]}}